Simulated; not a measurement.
{"formula": "Fe(PO4)F", "space_group": "C2/c", "property": "band gap", "method": {"name": "HSE06, without phonons or spin–orbit coupling", "program": "dft", "known_error": "In our tests on 44 magnetic insulators of 3d metals, HSE06 missed the measured gap, mostly an edge of absorption, by 0.7 eV on average, and was usually too wide."}, "notes": ["Whether the gap is direct is judged in the zone of the magnetic cell, which is twice as large as the crystal's primitive cell and folds its bands.", "HSE06 can hold up moments and open a false gap in a compound that is really a metal, as many with one d electron or a mixed valence are.", "The remaining notes are on the crystal's structure and ground state.", "r²SCAN+U can choose the wrong magnetic order, or give one to a crystal that really has none."], "caution": "The crystal's structure or ground state is in some doubt; see the notes after the results.", "values": {"band_gap_eV": 0.48, "gap_type": "direct", "least_direct_gap_eV": 0.48, "sizes_of_the_largest_moments_within_atomic_spheres_μB": {"Fe": 3.94, "O": 0.23}}, "structure": {"cell": {"a": 7.258, "b": 7.396, "c": 7.199, "beta": 118.28}, "sites": [["Fe", "4c", 0.25, 0.25, 0], ["P", "4e", 0, 0.1111, 0.25], ["O", "8f", 0.0935, 0.2473, 0.1555], ["O", "8f", 0.1721, 0.0018, 0.9214], ["F", "4e", 0, 0.6687, 0.25]], "relaxed_in": "r²SCAN+U (U = 2.5 eV on Fe)", "starting_structure": "a calculated one from the Alexandria database"}, "ground_state": {"method": "r²SCAN+U", "program": "dft", "energy_above_hull_meV_per_atom": 144, "band_gap_eV": 0.0, "magnetic_order": "antiferromagnetic"}, "notes_on_the_results": {"notes": ["The remaining notes are on the crystal's structure and ground state.", "In its magnetic order, a distortion shifts atoms by up to 0.03 Å, which is averaged out in the structure that is given.", "The crystal comes out as a metal with its U, which suits insulators: a U favours moments, and an order of charges or orbitals that would open a gap can be missed."]}, "run_times": {"this_property": ["HSE06 single point with band energies, 3 runs (28 atoms, 64 k-points, spin-polarised): from 66 s to 80 s (both of those: bands at 7 k-points) on 32 vCPUs (AMD EPYC), summing to 3.6 min.", "PBEsol+U single point, 2 runs (28 atoms, 8 k-points, spin-polarised): 9 to 11 s each on 4 vCPUs (AMD EPYC).", "PBEsol+U search for the lowest filling of the orbitals (28 atoms, 8 k-points, spin-polarised, light settings): 16 s on 4 vCPUs (AMD EPYC).", "Together these used 2.0 vCPU-hours."]}}